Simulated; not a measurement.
{"reaction": "Zn(CH2SiMe3)Cl → ZnCl + CH2SiMe3", "what": "Loss of CH2SiMe3 from chloro(trimethylsilylmethyl)zinc as a radical, in the gas", "ligands": {"CH2SiMe3": "trimethylsilylmethyl"}, "about": "Each species is calculated as one uncharged molecule in vacuum, in its lowest form found, whatever its form in a real solid, liquid or vapour. Molecules are chosen to fill series, and some have never been made.", "series": ["Loss of X from ZnClX as a radical, in the gas"], "method": {"program": "The DFT code, in Gaussian basis sets, with all electrons and scalar relativity (X2C).", "structures": "Shapes, conformers and spins were searched with the learned potential OrbMol-v2. The lowest few of each spin were then relaxed in PBE0-D3(BJ), which also gave the harmonic vibrations. That used x2c-TZVPPall on C and H, and the energies' basis on other atoms.", "energies": "Single points on those structures, each with a search for lower electronic states, in x2c-TZVPPall (quadruple zeta from K on) with added diffuse functions, and with no counterpoise correction. Open shells are unrestricted, and so is a singlet where that lowers it. Each species has the spin that is lowest in ωB97M-V, which is the main method. ωB97M(2) is a double hybrid.", "CCSD(T)": "On restricted Hartree–Fock orbitals, in x2c-TZVPPall, plus MP2's change on going to x2c-QZVPPall with added diffuse functions. Hf to Hg instead have cc-pwCVTZ-PP and cc-pwCVQZ-PP, with core potentials. The valence is correlated, with any shells just under it, and the rest is frozen. It isn't extrapolated to a complete basis.", "thermal_terms": "An ideal gas at 1 bar, of rigid rotors with PBE0-D3(BJ)'s unscaled harmonic vibrations. The entropy of modes under about 100 cm⁻¹ is damped by Grimme's formula. Only one conformer counts, so entropies and free energies of floppy molecules are rough. All the methods share these terms, and the spin–orbit shift.", "charges_and_bond_orders": "Intrinsic charges and spin populations come from the DFT code's own form of intrinsic atomic orbitals, and bond orders are Wiberg–Mayer indices in similar orbitals.", "spin_orbit_coupling": "Only degenerate radicals' first-order lowering is counted, from their PBE0 orbitals, or for a free atom from the DFT code's built-in PBE atom."}, "check_against_measurements": "Bonds like this one missed the check: ωB97M-V puts the first bonds of ZnEt2, CdMe2 and HgMe2 15 to 26% over their measured values, and CCSD(T) is high too. On 36 measured main-group bond enthalpies (nearly all to H, halogens or alkyls, and none of them to Ga or In), ωB97M-V is off by a mean of 10 kJ/mol (3.1%), and passes the marks that were set beforehand.", "check_of_the_search": "Of 139 random reactions that were searched again, with 2.5 times the effort and other random starts, 0 of 263 species and 2 of 32 saddles came out over 4 kJ/mol lower. The largest fall in a barrier was 41 kJ/mol (13%). The reaction enthalpies moved by a mean of 0.1 kJ/mol (0.04%). That leaves out 1 whose repeat hadn't ended.", "products_less_reactants": {"enthalpy_at_298_K_kJ_per_mol": {"ωB97M-V": 317.4, "PBE0-D3(BJ)": 305.4, "r²SCAN-D4": 297.4, "ωB97M(2)": 323.6, "CCSD(T)": 334.8}, "agreement": "The 5 values agree on its sign. They span 37 kJ/mol, or 12% of ωB97M-V's.", "its_parts_kJ_per_mol": {"ωB97M-V electronic energy": 326.2, "spin–orbit shift": 0.0, "PBE0-D3(BJ) zero-point energy": -11.3, "heating to 298 K": 2.5}, "PBE0-D3(BJ)_entropy_at_298_K_J_per_mol_K": 179, "ωB97M-V_Gibbs_energy_at_1_bar_kJ_per_mol": {"298 K": 264, "500 K": 226, "700 K": 189}, "D3(BJ)_dispersion's_part_of_PBE0's_value_kJ_per_mol": 10.2}, "the_broken_bond_in_PBE0-D3(BJ)": {"ligand": "CH2SiMe3", "distances_Å": {"Zn–C": 1.908}, "bond_order": 0.62, "relaxed_force_constant_N_per_m": 237, "ligand's_intrinsic_charge_e": -0.51, "ligand's_Bader_charge_e": -0.31, "electronic_energy_to_part_the_unrelaxed_fragments_kJ_per_mol": 349, "their_relaxation_afterwards_kJ_per_mol": {"the rest": -1, "the ligand": -34}}, "ceilings_on_the_rate": {"method": "A rough ceiling, as no path was searched: the equilibrium constant, times the rate at which the two products would rejoin if every collision of hard spheres 5 Å across did so, and at most kT/h. A barrier to rejoining, a change of spin or the need to line up makes the real rate lower, perhaps by powers of ten. It's the forward rate alone, in the high-pressure limit, so a small molecule at a reactor's pressure can be far slower, and a surface far faster. The rates aren't checked against measurements, and an error of 10 kJ/mol changes one 8-fold at 300 °C. The methods share their entropies, whose error can be tenfold too, and isn't in the spread.", "200 °C": {"log10_of_the_rate_per_s": {"ωB97M-V": -15.8, "PBE0-D3(BJ)": -14.5, "r²SCAN-D4": -13.6, "ωB97M(2)": -16.5, "CCSD(T)": -17.7}, "spread_across_methods_in_powers_of_ten": 4.1, "in_ωB97M-V": {"set_by": "the products' parting", "ΔH_kJ_per_mol": 317, "log10_of_the_prefactor_of_exp(−ΔH/RT)_per_s": 19.2}}, "300 °C": {"log10_of_the_rate_per_s": {"ωB97M-V": -9.7, "PBE0-D3(BJ)": -8.6, "r²SCAN-D4": -7.9, "ωB97M(2)": -10.2, "CCSD(T)": -11.3}, "spread_across_methods_in_powers_of_ten": 3.4, "in_ωB97M-V": {"set_by": "the products' parting", "ΔH_kJ_per_mol": 316, "log10_of_the_prefactor_of_exp(−ΔH/RT)_per_s": 19.2}}, "400 °C": {"log10_of_the_rate_per_s": {"ωB97M-V": -5.4, "PBE0-D3(BJ)": -4.4, "r²SCAN-D4": -3.8, "ωB97M(2)": -5.9, "CCSD(T)": -6.7}, "spread_across_methods_in_powers_of_ten": 2.9, "in_ωB97M-V": {"set_by": "the products' parting", "ΔH_kJ_per_mol": 316, "log10_of_the_prefactor_of_exp(−ΔH/RT)_per_s": 19.1}}}, "species": [{"species": "Zn(CH2SiMe3)Cl", "name": "chloro(trimethylsilylmethyl)zinc", "formula": "C4H11ClSiZn", "spin": "singlet", "starts_relaxed": {"by the learned potential": 32, "by DFT, until clearly higher": 1}, "in_PBE0-D3(BJ)": {"bonds_to_the_centre": [{"ligand": "CH2SiMe3", "count": 1, "distances_Å": {"Zn–C": 1.908}, "bond_order": 0.62, "relaxed_force_constant_N_per_m": 237, "ligand's_intrinsic_charge_e": -0.51}, {"ligand": "Cl", "count": 1, "distances_Å": {"Zn–Cl": 2.092}, "bond_order": 0.43, "relaxed_force_constant_N_per_m": 242, "ligand's_intrinsic_charge_e": -0.72}], "angles_degrees": {"C–Zn–Cl": [178]}, "centre's_charge_e": {"intrinsic": 1.24, "Bader": 0.93}, "dipole_moment_D": 2.81, "highest_filled_level_eV": -7.96, "orbital_gap_eV": 7.24, "zero_point_energy_kJ_per_mol": 363.7, "entropy_at_298_K_J_per_mol_K": 454, "strongest_harmonic_infrared_bands_[cm⁻¹,km/mol]": [[848, 137], [869, 152], [984, 87], [1274, 82], [3127, 43]], "atoms_Å": "Zn 0.000 0.000 0.000; C 3.166 -1.424 -1.166; Si 2.297 -0.074 -2.136; C 2.680 -0.274 -3.960; C 2.902 1.603 -1.552; C 0.451 -0.197 -1.844; H 4.243 -1.403 -1.347; H 2.801 -2.414 -1.453; H 3.013 -1.311 -0.090; H 2.339 -1.243 -4.329; H 2.187 0.501 -4.552; H 3.754 -0.204 -4.146; H 2.749 1.736 -0.478; H 2.379 2.412 -2.067; H 3.971 1.723 -1.747; H 0.071 -1.167 -2.182; H -0.080 0.576 -2.409; Cl -0.429 0.217 2.036"}}, {"species": "ZnCl", "name": "zinc monochloride", "formula": "ClZn", "spin": "doublet", "⟨S²⟩_in_ωB97M-V": 0.753, "starts_relaxed": {"by the learned potential": 8, "by DFT, until clearly higher": 1}, "in_PBE0-D3(BJ)": {"bonds_to_the_centre": [{"ligand": "Cl", "count": 1, "distances_Å": {"Zn–Cl": 2.141}, "bond_order": 0.5, "relaxed_force_constant_N_per_m": 191, "ligand's_intrinsic_charge_e": -0.76}], "centre's_charge_e": {"intrinsic": 0.76, "Bader": 0.58}, "centre's_intrinsic_spin_population": 0.76, "dipole_moment_D": 2.68, "highest_filled_level_eV": -6.67, "orbital_gap_eV": 3.07, "zero_point_energy_kJ_per_mol": 2.2, "entropy_at_298_K_J_per_mol_K": 244, "strongest_harmonic_infrared_bands_[cm⁻¹,km/mol]": [[376, 42]], "atoms_Å": "Zn 0.000 0.000 0.000; Cl 0.016 0.738 2.009"}}, {"species": "CH2SiMe3", "name": "trimethylsilylmethyl radical", "formula": "C4H11Si", "smiles": "[CH2][Si](C)(C)C", "spin": "doublet", "⟨S²⟩_in_ωB97M-V": 0.753}], "run_times": ["search over shapes, conformers and spins, with the learned potential OrbMol-v2, 3 runs (2 to 18 atoms): 15 to 104 s each on 4 vCPUs (AMD EPYC, Intel Xeon).", "PBE0-D3(BJ) relaxations and vibrations, in the DFT code (18 atoms): 160 s on 8 vCPUs (AMD EPYC).", "single points in four functionals, with PBE0's charges and bond orders, in the DFT code (18 atoms): 143 s on 8 vCPUs (AMD EPYC).", "PBE0-D3(BJ) relaxations and vibrations, in the DFT code, 2 runs (2 to 16 atoms): 14 to 125 s each on 4 vCPUs (AMD EPYC).", "single points in four functionals, with PBE0's charges and bond orders, in the DFT code, 2 runs (2 to 16 atoms): 10 to 114 s each on 4 vCPUs (AMD EPYC).", "CCSD(T) in a triple-zeta basis, and MP2 in a quadruple-zeta one, in the DFT code, 2 runs (16 to 18 atoms): 222 to 572 s each on 16 vCPUs (AMD EPYC).", "CCSD(T) in a triple-zeta basis, and MP2 in a quadruple-zeta one, in the DFT code (2 atoms): 9 s on 4 vCPUs (AMD EPYC).", "PBE0-D3(BJ) single points of the two unrelaxed fragments, in the DFT code (2 atoms): 9 s on 4 vCPUs (AMD EPYC)."]}